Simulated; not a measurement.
{"formula": "PbLuCuSeS2", "space_group": "Cmcm", "property": "electric field gradients and quadrupole couplings", "method": {"name": "r²SCAN", "program": "dft", "known_error": "In our tests on 74 crystals, 83 quadrupole couplings of various elements lay typically 10% from the measured ones, and within 25% four times in five, though small ones can be far off."}, "notes": ["The gradients are for atoms at rest. Vzz is the tensor's principal value of largest size. A coupling is the size of eQVzz/h, for the isotope's tabulated quadrupole moment Q (Stone, IAEA, INDC(NDS)-0833, 2021).", "Spin–orbit coupling is left out, which can move the gradients at and beside Pb and Lu. In our tests it moved some heavy elements' by next to nothing, and Bi's in Bi₂Se₃ by over half.", "We haven't compared a gradient at Pb with measurement, so the known error doesn't cover it.", "The remaining notes are on the crystal's structure and ground state.", "r²SCAN puts Cu's and Ag's filled d levels too high, so such a compound's gap is typically 0.6 to 1.1 eV too narrow, and can close.", "With spin–orbit coupling a gap in r²SCAN is usually too narrow, so it needn't be nearer the real one than the gap without."], "caution": "Some of these results are doubtful; see the notes after them.", "structure": {"cell": {"a": 3.905, "b": 13.181, "c": 10.358}, "sites": [["Pb", "4c", 0, 0.2346, 0.25], ["Lu", "4a", 0, 0, 0], ["Cu", "4c", 0, 0.5341, 0.25], ["Se", "4c", 0, 0.9165, 0.25], ["S", "8f", 0, 0.3689, 0.5661]], "relaxed_in": "r²SCAN", "starting_structure": "a calculated one from the Open Quantum Materials Database"}, "values": {"sites": {"Pb": {"Vzz_1e21_V_per_m2": 12.9, "asymmetry": 0.18}, "Lu": {"Vzz_1e21_V_per_m2": 5.01, "asymmetry": 0.88, "isotope": "175Lu", "quadrupole_coupling_size_MHz": 423, "highest_NQR_line_MHz": 83.2}, "Cu": {"Vzz_1e21_V_per_m2": 2.98, "asymmetry": 0.77, "Vzz_axis": "along a", "isotope": "63Cu", "quadrupole_coupling_size_MHz": 15.9, "highest_NQR_line_MHz": 8.69}, "Se": {"Vzz_1e21_V_per_m2": -10.5, "asymmetry": 0.34}, "S": {"Vzz_1e21_V_per_m2": 2.69, "asymmetry": 0.14, "isotope": "33S", "quadrupole_coupling_size_MHz": 4.51, "highest_NQR_line_MHz": 2.26}}}, "ground_state": {"method": "r²SCAN", "program": "dft", "energy_above_hull_meV_per_atom": 48, "magnetic_order": "none"}, "notes_on_the_results": {"notes": ["By Löwdin's projections, Cu's d orbitals hold 9.77 electrons, and dxy + dx²−y² − (dxz + dyz)/2 − dz² is −0.01, with z along the axis of Vzz. These counts move charge from anions to cations, so they compare only between sites with like neighbours, and to about 0.03 electron. A positive imbalance makes Vzz more positive, but uneven p orbitals, which aren't counted, often outweigh it.", "Where the asymmetry is near 1, Vzz's sign and axis say little."]}, "run_times": {"this_property": ["r²SCAN single point with electric field gradients (12 atoms, 180 k-points): 14 s on 4 vCPUs (AMD EPYC).", "r²SCAN single point (12 atoms, 180 k-points): 20 s on 4 vCPUs (AMD EPYC).", "Together these used 2.3 vCPU-minutes."]}}